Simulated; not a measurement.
{"formula": "C13H11N3OS", "space_group": "P-1", "property": "orbital make-up of the electronic states", "method": {"name": "r²SCAN+rVV10, with Löwdin's projections of the states", "program": "our DFT code", "known_error": "In our tests on 61 crystals, our DFT code and VASP agreed within 0.05 eV on a centre and 1 point on a share nine times in ten, but another choice of orbitals often changes a share by 10 to 60% of itself, and typically moves a centre by 0.1 eV, or by 0.3 for an early metal's d and 0.7 for a metal's p."}, "notes": ["Our DFT code projects the states on free atoms' orbitals, made orthogonal by Löwdin's method, and our own script averages over energy, so counts and shares are approximate.", "A shell's centre is the mean energy of the middle 80% of its filled states, over all its element's atoms, and its marks are the means around their 10% and 90% points. Its count includes its share of the bonds, so a formally empty shell has one too.", "Energies are from the valence-band top, and states are counted down to −12 eV. A shell may have gaps between its marks, so its centre is a mean and needn't be a level. Weight in a distant band can pull a mark far out, and the centre too.", "The shares of the highest filled and the lowest empty state are means over any states that are degenerate with them. Those within 0.3 eV can differ, since a flatter band nearby can outweigh that state.", "The rest of the states lies in shells that aren't named, such as most elements' outer s, or in no orbital, as between the atoms.", "The remaining notes are on the crystal's structure and ground state.", "In a crystal of molecules, the gap in r²SCAN+rVV10 was typically 35 to 45% narrower than by G₀W₀ in our tests."], "caution": "Some of these results are doubtful; see the notes after them.", "values": {"filled_shells": {"C 2p": {"electrons_per_atom": 2.7, "centre_eV": -5.26, "lower_mark_eV": -9.8, "upper_mark_eV": -1.5}, "H 1s": {"electrons_per_atom": 0.7, "centre_eV": -6.29, "lower_mark_eV": -10.3, "upper_mark_eV": -3.7}, "O 2p": {"electrons_per_atom": 4.1, "centre_eV": -5.93, "lower_mark_eV": -9.9, "upper_mark_eV": -2.7}, "N 2p": {"electrons_per_atom": 3.1, "centre_eV": -5.81, "lower_mark_eV": -10.2, "upper_mark_eV": -1.6}, "S 3p": {"electrons_per_atom": 4.4, "centre_eV": -1.62, "lower_mark_eV": -5.1, "upper_mark_eV": -0.2}}, "shares_within_0.3_eV_of_the_valence_band_top_percent": {"S 3p": 40, "C 2p": 30, "N 2p": 28, "the rest": 1}, "shares_within_0.3_eV_of_the_conduction_band_bottom_percent": {"C 2p": 61, "N 2p": 25, "O 2p": 8, "S 3p": 1, "the rest": 4}, "shares_of_the_highest_filled_state_percent": {"S 3p": 48, "N 2p": 28, "C 2p": 23, "the rest": 1}, "shares_of_the_lowest_empty_state_percent": {"C 2p": 61, "N 2p": 25, "O 2p": 7, "S 3p": 2, "H 1s": 1, "the rest": 5}}, "structure": {"cell": {"a": 8.519, "b": 8.656, "c": 9.075, "alpha": 91.08, "beta": 89.35, "gamma": 117}, "sites": [["C", "2i", 0.0029, 0.3143, 0.268], ["C", "2i", 0.0384, 0.4292, 0.8345], ["C", "2i", 0.0839, 0.6036, 0.7939], ["C", "2i", 0.1087, 0.857, 0.1361], ["C", "2i", 0.1197, 0.8643, 0.7275], ["C", "2i", 0.2723, 0.8792, 0.7864], ["C", "2i", 0.2731, 0.7192, 0.2593], ["C", "2i", 0.2769, 0.2853, 0.5394], ["C", "2i", 0.3163, 0.7801, 0.4031], ["C", "2i", 0.3749, 0.6597, 0.1787], ["C", "2i", 0.433, 0.2811, 0.6104], ["C", "2i", 0.464, 0.7807, 0.4674], ["C", "2i", 0.4801, 0.3421, 0.7548], ["H", "2i", 0.0961, 0.968, 0.6868], ["H", "2i", 0.1121, 0.1505, 0.9798], ["H", "2i", 0.1384, 0.3731, 0.3022], ["H", "2i", 0.1636, 0.2398, 0.6141], ["H", "2i", 0.2361, 0.827, 0.4641], ["H", "2i", 0.2395, 0.2062, 0.4386], ["H", "2i", 0.3071, 0.4182, 0.511], ["H", "2i", 0.3389, 0.6124, 0.0667], ["H", "2i", 0.4001, 0.9859, 0.8074], ["H", "2i", 0.4021, 0.3915, 0.8163], ["H", "2i", 0.4996, 0.8294, 0.5794], ["O", "2i", 0.2529, 0.7218, 0.8276], ["N", "2i", 0.0558, 0.2119, 0.9188], ["N", "2i", 0.1199, 0.715, 0.1927], ["N", "2i", 0.1467, 0.3862, 0.9037], ["S", "2i", 0.2641, 0.0633, 0.1355]], "relaxed_in": "r²SCAN+rVV10", "starting_structure": "a measured one from the Crystallography Open Database"}, "ground_state": {"method": "r²SCAN+rVV10", "program": "our DFT code", "energy_above_hull_meV_per_atom": 256, "magnetic_order": "none"}, "notes_on_the_results": {"notes": ["What a shell has below the lowest energy that is counted, as in the 2s bands of N, O and F, is left out, so its count can be short. That limit may run through a band here, so the marks and centres of H 1s and N 2p may depend on it.", "The remaining notes are on the crystal's structure and ground state.", "Its volume ends 7% smaller than in the measured structure from which it began. The calculation leaves out thermal and zero-point expansion."]}, "run_times": {"this_property": ["Our DFT code, r²SCAN+rVV10 single point with density of states (58 atoms, 48 k-points, 384-point k-mesh for the density of states): 1.9 min on 16 vCPUs (AMD EPYC)."]}}